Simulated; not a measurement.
{"formula": "Ba3MgTa2O9", "space_group": "P-3m1", "property": "Seebeck coefficient against doping and temperature", "of": {"carriers": "holes"}, "method": {"name": "Boltzmann equation at a constant relaxation time, on HSE06's bands with spin–orbit coupling, as our own script fitted them to its levels and r²SCAN's", "program": "The DFT code and BoltzTraP2 26.3.1"}, "notes": ["BoltzTraP2 interpolated the bands from 128 k-points that symmetry leaves distinct, and misses further points near the edges by about 3 meV.", "Each mass is that of one parabolic band with as many holes and the same conductivity or Seebeck coefficient.", "The values without an axis are for grains of all orientations side by side.", "While one sign of carrier conducts, the coefficient depends on how the relaxation time changes with energy, and not on its length. The second set of values has scattering in proportion to the density of states, which in doped crystals missed measurements by more, nearly always falling short, and sometimes had the wrong sign.", "Doping only moves the Fermi level in the static crystal's bands, which is crude at 10²¹ per cm³. Phonon drag and polarons are left out, and whether the crystal can be so doped or so heated isn't calculated.", "The remaining notes are on the crystal's structure and ground state.", "In a wide-gap oxide of Ti, V, Nb, Ta, Mo or W, the gap in r²SCAN is typically 0 to 15% below the measured edge of absorption, by our tests."], "caution": "Some of these results are doubtful; see the notes after them.", "values": {"net_doping_per_cm3": [1e+18, 1e+19, 1e+20, 1e+21], "seebeck_coefficient_microvolt_per_K": {"300 K": [739, 541, 344, 158], "600 K": [805, 606, 408, 211], "900 K": [838, 639, 441, 243]}, "seebeck_coefficient_with_scattering_by_density_of_states_microvolt_per_K": {"300 K": [675, 478, 285, 128], "600 K": [772, 573, 376, 186], "900 K": [811, 613, 415, 218]}, "seebeck_coefficient_by_axis_microvolt_per_K": {"a": {"300 K": [740, 542, 345, 160], "600 K": [808, 609, 411, 214], "900 K": [842, 643, 445, 247]}, "c": {"300 K": [736, 538, 341, 155], "600 K": [798, 600, 401, 203], "900 K": [828, 630, 431, 232]}}, "conductivity_over_relaxation_time_1e18_per_ohm_m_s": {"300 K": [0.014, 0.14, 1.4, 13], "600 K": [0.012, 0.12, 1.2, 12], "900 K": [0.011, 0.11, 1.1, 10]}, "conductivity_over_relaxation_time_by_axis_1e18_per_ohm_m_s": {"a": {"300 K": [0.014, 0.14, 1.4, 14], "600 K": [0.013, 0.13, 1.3, 12], "900 K": [0.011, 0.11, 1.1, 11]}, "c": {"300 K": [0.013, 0.13, 1.3, 13], "600 K": [0.011, 0.11, 1.1, 11], "900 K": [0.0094, 0.094, 0.94, 8.9]}}, "fermi_level_below_the_valence_band_top_eV": {"300 K": [-0.15, -0.09, -0.03, 0.04], "600 K": [-0.36, -0.25, -0.12, 0.01], "900 K": [-0.6, -0.42, -0.24, -0.05]}, "conductivity_mass_in_electron_masses": {"300 K": [2.0, 2.0, 2.0, 2.1], "600 K": [2.3, 2.3, 2.3, 2.4], "900 K": [2.7, 2.7, 2.7, 2.8]}, "seebeck_mass_in_electron_masses": {"300 K": [6.7, 6.7, 6.7, 6.6], "600 K": [5.6, 5.6, 5.5, 5.3], "900 K": [4.8, 4.8, 4.8, 4.6]}, "highest_power_factor_over_relaxation_time_1e10_W_per_m_K2_s": {"300 K": 34, "600 K": 53, "900 K": 60}, "doping_at_that_power_factor_per_cm3": {"300 K": 1e+21, "600 K": 1e+21, "900 K": 1e+21}, "seebeck_coefficient_at_that_power_factor_microvolt_per_K": {"300 K": 158, "600 K": 211, "900 K": 243}, "gap_of_these_bands_eV": 4.81}, "structure": {"cell": {"a": 5.781, "c": 7.103}, "sites": [["Ba", "1a", 0, 0, 0], ["Ba", "2d", "1/3", "2/3", 0.3363], ["Mg", "1b", 0, 0, 0.5], ["Ta", "2d", "1/3", "2/3", 0.823], ["O", "3e", 0.5, 0, 0], ["O", "6i", 0.1719, 0.8281, 0.6752]], "relaxed_in": "r²SCAN", "starting_structure": "a measured one from the Crystallography Open Database"}, "ground_state": {"method": "r²SCAN", "program": "dft", "energy_above_hull_meV_per_atom": 0, "magnetic_order": "none"}, "notes_on_the_results": {"notes": ["The bands are r²SCAN's, corrected by a fit to HSE06's own levels at 37 k-points. Near the edges the fit misses a point that is left out of it by about 3 meV, on average.", "The bands have a gap of 4.81 eV, against a gap of 3.80 eV in r²SCAN with spin–orbit coupling.", "Within 0.3 eV of their top, the valence bands have maxima at A (one valley, shared by 2 bands), at A (one valley, 0.02 eV lower), at Γ (one valley, 0.13 eV lower) and at a point near k = (0, 0, 0.28) (2 valleys, 0.30 eV lower). Here k is in the reciprocal axes of the conventional cell. Valleys with a barrier of under 15 meV between them count as one.", "The highest power factor is sought among the dopings of 10¹⁷ to 10²¹ per cm³ that give the coefficient the carriers' own sign, and leave the Fermi level within 0.5 eV of the gap. At 300, 600 and 900 K it is still rising at one of those limits."], "on_the_method": {"known_error": "In our only tests with gaps over 1 eV in r²SCAN, on three oxides and TiCoSb, whose gaps reach 2.2 eV, it fell short of all 14 measured coefficients, typically by a third."}}, "run_times": {"this_property": ["r²SCAN+SOC single point with band energies, 4 runs (15 atoms, 4×4×4 k-mesh): from 9 s (bands at 6 k-points) to 31 s (bands at 66 k-points) on 16 vCPUs (AMD EPYC), summing to 82 s.", "Gaussian-process model of a hybrid's correction to the bands, 3 runs: 1 to 2 s each on 4 vCPUs (AMD EPYC), summing to 5 s.", "HSE06+SOC single point with band energies, 2 runs (15 atoms, 18 k-points, light settings): 82 s (bands at 13 k-points) and 2.5 min (bands at 18 k-points) on 16 vCPUs (AMD EPYC).", "BoltzTraP2, band interpolation and Boltzmann transport (15 atoms, 15 bands, 128 irreducible k-points): 5 s on 4 vCPUs (AMD EPYC).", "BoltzTraP2, band interpolation and search for valleys (15 atoms, 15 bands, 128 irreducible k-points): 2 s on 4 vCPUs (AMD EPYC).", "Together these used 85 vCPU-minutes."]}}